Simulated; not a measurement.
{"material": "P2₁/m ZrTe₃(001) on I4/mcm Ta₂Ni(101)", "family": "joints between two conductors", "design": {"substrate": "Ta2Ni", "film": "ZrTe3", "fit": 1}, "method": "One abrupt interface between two stoichiometric slabs in vacuum, at 0 K, with the film strained to the substrate. Indices are on the axes of each space group's standard setting. Each crystal was relaxed beforehand in r²SCAN+rVV10 in VASP. The learned potential PET-MAD ranked its faces and endings, and with D3 chose the arrangement, and but for magnetic metals and some other magnets set the film's thinning and inner displacements and each slab's far face, which DFT holds as they are. r²SCAN+rVV10 in our DFT code (PAW, 480 eV, dipole correction) relaxed up to 6 Å on each side of the interface, and the same atoms of each slab alone, for up to three pairs of endings. The values are those of the pair with the highest work of separation less the cost of its two cuts, which is the potential's less what the bare slabs gain in DFT.", "check_against_measurements": {"summary": "The works were compared with published values for 30 pairs. The 6 pairs of solid elements, whose values rest on estimated surface energies, were 0.27 J/m² off (root mean square), but the 24 of a metal on a carbide, nitride or boride, mostly measured as liquid drops and then raised by 28% (the median by which the solid metals' calculated surface energies exceed their liquids' measured surface tensions), were 1.3 J/m² too high on average, and their differences hardly beat predicting none (1.15 against 1.26 J/m²). The work functions of 41 faces, nearly all of elements, were 0.31 eV off, and 0.11 eV too low on average. Works between other compounds, and the distance, are unchecked. About a fifth of the library was added after this comparison: most of its magnets, ordered alloys and semimetals, every crystal of over 24 atoms, and those with Pr, Nd or a noble gas.", "properties": {"work of separation": {"bar": "missed, with an error in a change of 1.18 J/m², against a bar of 0.45 and 1.44 for predicting no change", "least_change_taken_as_resolved": "1.45 J/m²"}, "contact potential": {"bar": "missed, with an error in a change of 0.41 eV, against a bar of 0.30 and 0.82 for predicting no change", "least_change_taken_as_resolved": "0.45 eV"}}}, "warnings": ["Nothing tests how far the two crystals would react in time, or whether this interface could be grown. Other faces, endings or oxygen contents can give very different values."], "caution": "Some of these results are doubtful; see the notes after them.", "substrate": {"formula": "Ta2Ni", "space_group": "I4/mcm", "lattice_lengths_A": [6.167, 6.167, 4.831], "face": "(101)", "cells_in_the_ending": 1, "outer_planes_before_relaxing": "Ta, Ni at 0.3 Å, Ta at 0.7 Å, Ta at 1.9 Å", "on_the_relaxed_bare_face": "each element's outermost atom lies at a depth of 0.0 Å for Ta and 0.1 Å for Ni", "bare_work_function_eV": 4.44}, "film": {"formula": "ZrTe3", "space_group": "P2_1/m", "lattice_lengths_A": [5.916, 3.972, 10.22], "face": "(001)", "cells_in_the_ending": 1, "outer_planes_before_relaxing": "Te₂, Zr at 1.7 Å, Te at 2.9 Å", "on_the_relaxed_bare_face": "each element's outermost atom lies at a depth of 0.0 Å for Te and 1.7 Å for Zr", "note": "The lattice lengths are the unstrained crystal's, and the bare levels the strained film's.", "bare_work_function_eV": 4.77}, "fit": "2 cells of ZrTe₃(001) on 2 of Ta₂Ni(101), with [100] along [010], in 48.3 Å² and 74 atoms; the film is strained by +4.2% and −1.4% in the plane and +0.2% along its normal", "values": {"work_of_separation_J_per_m2": 2.65, "shortest_distance_across_A": 2.4, "contact_potential_eV": 0.33}, "standard_errors": {}, "definitions": {"work_of_separation_J_per_m2": "The energy to part the interface into two relaxed slabs, with the film still strained.", "shortest_distance_across_A": "The shortest distance between an atom of the substrate and one of the film.", "contact_potential_eV": "The film's work function less the substrate's, on the bare faces that join."}, "search": ["the learned potential PET-MAD, with D3's dispersion, relaxed 96 placings of 3 pairs of endings, and has a work of separation of 2.80 J/m² for this one", "Ta₂Ni ends, before relaxing and in one cell of its face, in Ta, Ni at 0.3 Å, Ta at 0.7 Å, Ta at 1.9 Å", "ZrTe₃ ends, before relaxing and in one cell of its face, in Te₂, Zr at 1.7 Å, Te at 2.9 Å"], "other_endings": ["in the same DFT with Ta₂Ni ending in Ni, Ta at 0.3 Å, Ta at 1.6 Å, Ni at 1.9 Å, which ranks 0.38 J/m² behind: contact potential +0.79 eV and work of separation 2.51 J/m², with a bare work function of 3.98 eV for Ta₂Ni and Te–Ni nearest across (its joined cell's furthest atom, of Te, moved 1.75 Å; less sure, for a rearranged joined cell and the start of a reaction or of mixing)", "in the same DFT with Ta₂Ni ending in Ta, Ta at 1.2 Å, Ni at 1.6 Å, Ta at 1.9 Å, which ranks 0.54 J/m² behind: contact potential +1.30 eV and work of separation 2.36 J/m², with a bare work function of 3.47 eV for Ta₂Ni and Te–Ta nearest across (its joined cell's furthest atom, of Te, moved 0.29 Å)"], "bonding": "shortest distance across 2.40 Å (Te–Ni, the film's atom first); contacts within 1.17 times their covalent radii and 0.7 Å of both atoms' shortest: Te–Ni 6.2 per nm² at 2.40–3.03 Å, Te–Ta 22.8 per nm² at 2.74–3.15 Å", "structure": {"cell_A": [[-3.814, 4.846, 0.0], [-6.156, -4.846, 0.0], [0.0, 0.0, 44.8]], "symbols": "Ta Ni Ta Ta Ni Ta Ta Ni Ta Ta Ni Ta Ta Ni Ta Ta Ni Ta Ta Ni Ta Ta Ni Ta Ta Ni Ta Ta Ni Ta Ta Ni Ta Ta Ni Ta Ta Ni Ta Ta Ni Ta Te Te Zr Te Te Zr Te Te Te Te Zr Te Te Zr Te Te Te Te Zr Te Te Zr Te Te Te Te Zr Te Te Zr Te Te", "substrate_atoms": 42, "positions_from_the_learned_potential_A": [[-0.93, 0.55, 7.05], [-3.43, 1.14, 7.18], [-8.35, -1.44, 7.66], [-5.95, -2.01, 8.75], [-4.67, 0.24, 9.11], [-2.21, 0.94, 9.42], [-8.35, -1.42, 10.64], [-5.86, -0.69, 10.98], [-4.59, 1.57, 11.34], [-2.17, 0.97, 12.52], [-7.04, -1.62, 12.87], [-3.38, 3.94, 13.22], [-4.55, 1.59, 14.41], [-2.07, 2.3, 14.76], [-6.96, -0.31, 15.1], [-3.33, 3.98, 16.39], [-3.25, 1.34, 16.63], [-6.91, -2.8, 16.96], [-6.96, -0.26, 18.15], [-4.6, 0.43, 18.38], [-3.22, 2.51, 18.8], [-5.92, 0.55, 7.05], [-8.41, 1.14, 7.18], [-3.37, -1.44, 7.66], [-4.77, 2.84, 8.75], [-9.65, 0.24, 9.11], [-7.2, 0.94, 9.42], [-3.36, -1.42, 10.64], [-0.88, -0.69, 10.98], [-5.76, -3.28, 11.34], [-7.15, 0.97, 12.52], [-2.06, -1.62, 12.87], [-4.55, -0.91, 13.22], [-5.73, -3.27, 14.42], [-3.25, -2.55, 14.75], [-1.93, -0.29, 15.12], [-4.53, -0.89, 16.28], [-8.23, 1.37, 16.69], [-5.74, 2.16, 16.93], [-1.9, -0.31, 18.29], [-9.39, 0.42, 18.68], [-4.2, -2.15, 18.81], [-9.45, 0.4, 37.75], [-7.75, -1.76, 37.73], [-3.99, 2.96, 36.01], [-2.07, 0.53, 34.95], [-8.6, -0.68, 33.82], [-6.69, -3.11, 32.76], [-2.95, 1.62, 31.07], [-1.22, -0.53, 30.98], [-8.57, -0.74, 27.64], [-6.85, -2.9, 27.57], [-3.1, 1.83, 25.87], [-1.22, -0.48, 24.75], [-7.81, -1.69, 23.61], [-5.96, -3.81, 22.69], [-3.7, 0.12, 20.55], [-4.39, 3.66, 20.98], [-6.37, 2.82, 37.75], [-4.67, 0.66, 37.73], [-7.07, 0.53, 36.01], [-5.15, -1.9, 34.95], [-5.53, 1.74, 33.82], [-3.61, -0.69, 32.76], [-6.03, -0.8, 31.07], [-4.29, -2.96, 30.98], [-5.49, 1.69, 27.64], [-3.77, -0.48, 27.57], [-6.18, -0.59, 25.87], [-4.3, -2.95, 24.86], [-4.75, 0.71, 23.71], [-2.92, -1.64, 22.7], [-6.82, -2.53, 19.96], [-7.38, 0.95, 20.93]], "relaxed_positions_A": [[-0.93, 0.55, 7.05], [-3.43, 1.14, 7.18], [-8.35, -1.44, 7.66], [-5.95, -2.01, 8.75], [-4.67, 0.24, 9.11], [-2.21, 0.94, 9.42], [-8.35, -1.42, 10.64], [-5.86, -0.69, 10.98], [-4.59, 1.57, 11.34], [-2.17, 0.97, 12.52], [-7.04, -1.62, 12.87], [-3.38, 3.94, 13.22], [-4.52, 1.59, 14.41], [-2.05, 2.31, 14.78], [-6.93, -0.29, 15.13], [-3.3, 3.98, 16.39], [-3.2, 1.35, 16.65], [-6.88, -2.74, 16.99], [-6.94, -0.25, 18.23], [-4.57, 0.45, 18.39], [-3.16, 2.53, 18.83], [-5.92, 0.55, 7.05], [-8.41, 1.14, 7.18], [-3.37, -1.44, 7.66], [-4.77, 2.84, 8.75], [-9.65, 0.24, 9.11], [-7.2, 0.94, 9.42], [-3.36, -1.42, 10.64], [-0.88, -0.69, 10.98], [-5.76, -3.28, 11.34], [-7.15, 0.97, 12.52], [-2.06, -1.62, 12.87], [-4.55, -0.91, 13.22], [-5.71, -3.26, 14.44], [-3.23, -2.54, 14.76], [-1.9, -0.27, 15.13], [-4.5, -0.89, 16.31], [-8.18, 1.37, 16.72], [-5.7, 2.16, 16.94], [-1.86, -0.3, 18.3], [-9.4, 0.45, 18.66], [-4.13, -2.13, 18.84], [-9.44, 0.51, 37.81], [-7.74, -1.65, 37.79], [-3.98, 3.07, 36.06], [-2.06, 0.64, 35.01], [-8.59, -0.57, 33.87], [-6.68, -3.0, 32.81], [-2.94, 1.73, 31.13], [-1.21, -0.42, 31.04], [-8.55, -0.62, 27.69], [-6.84, -2.79, 27.63], [-3.09, 1.94, 25.93], [-1.18, -0.42, 24.85], [-7.77, -1.64, 23.67], [-5.93, -3.8, 22.76], [-3.61, 0.16, 20.57], [-4.31, 3.71, 21.01], [-6.36, 2.93, 37.81], [-4.66, 0.77, 37.79], [-7.06, 0.65, 36.06], [-5.14, -1.78, 35.01], [-5.52, 1.86, 33.87], [-3.6, -0.58, 32.81], [-6.02, -0.69, 31.13], [-4.28, -2.84, 31.04], [-5.48, 1.8, 27.69], [-3.76, -0.37, 27.63], [-6.17, -0.48, 25.93], [-4.27, -2.84, 24.9], [-4.7, 0.79, 23.76], [-2.82, -1.56, 22.75], [-6.78, -2.5, 20.03], [-7.3, 1.02, 21.02]], "largest_force_eV_per_A": 0.029}, "notes_on_the_results": {"warnings": ["The joined cell has rearranged, moving an atom of Te in ZrTe₃ by 2.0 Å, and another search could end elsewhere.", "The crystals have begun to react or mix, and the values include that. These atoms have lost at least half of their shortest bonds to their own crystal, and are bonded to the other: 1 Te of ZrTe₃ (from Zr to Ni)."]}, "run_times": ["structure search with the learned potential PET-MAD and D3 (74 atoms): 223 s on 16 vCPUs (Intel Xeon).", "r²SCAN+rVV10 relaxation of a slab in our DFT code, 7 runs (32 to 74 atoms): 38 to 453 s each on 16 vCPUs (Intel Xeon).", "r²SCAN+rVV10 single point of a slab in our DFT code, 7 runs (32 to 74 atoms): 59 to 360 s each on 16 vCPUs (Intel Xeon)."]}